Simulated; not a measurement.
{"formula": "MoSBr", "space_group": "F-43m", "property": "second-order optical susceptibility", "method": {"name": "r²SCAN perturbation theory to third order, for the electrons at low frequency with the ions held", "program": "The DFT code, with our own scripts for the figures over directions", "known_error": "In our tests on CdTe, ZnGeP₂, GaAs and ZnO, whose gaps in r²SCAN are under 1.5 eV, the largest entries were 1.2, 1.2, 1.35 and 3.2 times those measured with infrared light (ZnO's by Zu et al., arXiv:2304.14532), and a smaller entry was far rougher."}, "notes": ["The response has local fields but no excitons, and keeps r²SCAN's own gap, which is about 1.1 eV on its k-mesh, though a mesh can miss the band edges.", "d is half of χ⁽²⁾, in Voigt's notation with x, y and z along a, b and c. Symmetry, and Kleinman's at low frequency, gives the entries that aren't listed, and all change sign in the inverted crystal.", "A powder's d is Kurtz and Perry's root mean square over orientations, which ignores phase matching. The largest d is a size, without its sign.", "A direction in square brackets is a lattice vector's."], "structure": {"cell": {"a": 10.027}, "sites": [["Mo", "16e", 0.0976, 0.0976, 0.0976], ["S", "16e", 0.8689, 0.8689, 0.8689], ["Br", "16e", 0.3718, 0.3718, 0.3718]], "relaxed_in": "r²SCAN", "starting_structure": "a calculated one from the Materials Project"}, "values": {"powder_d_pm_per_V": 26.4, "largest_d_with_pump_and_harmonic_polarised_alike_pm_per_V": 36.1, "light_polarised_for_that_d": "along [111]", "d_pm_per_V": {"d14": 31.3}, "refractive_index": 2.744, "miller_ratio_pm_per_V": 0.095}, "ground_state": {"method": "r²SCAN", "program": "dft", "energy_above_hull_meV_per_atom": 0, "magnetic_order": "none"}, "notes_on_the_results": {"notes": ["Miller's ratio is the powder's d over the cube of the mean linear susceptibility. The run bounds its own numerical error at 0.05 pm/V in an entry of d.", "The remaining notes are on the crystal's structure and ground state.", "At its size, the gap in r²SCAN is typically 20 to 40% too narrow, by our tests, and can be under half the real one."]}, "run_times": {"this_property": ["r²SCAN DFPT Raman tensors and χ⁽²⁾ with their ground state (12 atoms, 4×4×4 k-mesh, further k-points of its own for the field's response): 31 s on 16 vCPUs (AMD EPYC)."]}}